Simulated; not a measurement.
{"formula": "K3CuTe2", "space_group": "R-3c", "property": "relaxed structure and formation energy", "method": {"name": "r²SCAN+rVV10", "program": "dft"}, "notes": ["A learned potential took the relaxation's first steps, and DFT finished it. No distortion of lower symmetry was looked for, except any that an order of spins or orbitals brings, so the crystal may be unstable against one.", "The values with spin–orbit coupling rest on a further run, with no atom moved. All the others leave it out.", "The hull is built from a list of measured and predicted phases of these elements, in the same method. Most of those were relaxed by a learned potential and then loosely by DFT, which in a few left the potential's cell as it was.", "In our tests the cohesive energies of 22 transition metals missed by 0.4 eV per atom on average, and a compound carries its elements' errors in proportion.", "The formation energy is relative to bcc K, fcc Cu and trigonal Te.", "Our list of phases has no other structure of this formula, so none was compared.", "r²SCAN+rVV10 puts Cu's and Ag's filled d levels too high, so such a compound's gap is typically 0.6 to 1.1 eV too narrow, and can close.", "With spin–orbit coupling a gap in r²SCAN+rVV10 is usually too narrow, so it needn't be nearer the real one than the gap without."], "values": {"formation_energy_eV_per_atom": -0.899, "energy_above_hull_meV_per_atom": 58, "cohesive_energy_eV_per_atom": 2.88, "band_gap_eV": 2.33, "gap_is_direct": false, "least_direct_gap_eV": 2.52, "density_g_per_cm3": 3.04, "volume_Å3_per_atom": 39.72, "magnetic_order": "none", "formation_energy_with_spin_orbit_eV_per_atom": -0.893, "band_gap_with_spin_orbit_eV": 2.22, "least_direct_gap_with_spin_orbit_eV": 2.37, "dimensions_of_bonding": 3, "is_polar": false, "nearest_neighbours_Å": {"Cu–Te": 2.42, "K–Te": 3.47}, "neighbours": {"K": "4 Te (2 at 3.47 and 2 at 3.53 Å) [KTe₄, with angles of 80, 106, 110 and 127°]", "Cu": "2 Te at 2.42 Å (180° apart)", "Te": "1 Cu at 2.42 Å and 6 K (3 at 3.47 and 3 at 3.53 Å)"}, "shortest_distances_of_other_pairs_Å": {"K–Cu": 3.71}, "lowest_mixture_of_other_formulas": [{"formula": "K5Te3", "space_group": "I4/m", "share_of_atoms": 0.727, "formation_energy_eV_per_atom": -1.177, "structure_is_from": "the Materials Project"}, {"formula": "K3Cu4Te4", "space_group": "Pbam", "share_of_atoms": 0.167, "formation_energy_eV_per_atom": -0.605, "structure_is_by_analogy": true}, {"formula": "Cu", "share_of_atoms": 0.106}], "energy_above_that_mixture_meV_per_atom": 58}, "structure": {"cell": {"a": 9.38, "c": 18.767}, "sites": [["K", "18e", 0.2879, 0, 0.25], ["Cu", "6b", 0, 0, 0], ["Te", "12c", 0, 0, 0.1289]], "relaxed_in": "r²SCAN+rVV10", "before_relaxation": {"source": "a calculated one, made by putting other elements into a structure from the Materials Project or the Crystallography Open Database and relaxing it with the learned potential PET-OMat", "space_group": "R-3c", "cell": {"a": 9.501, "c": 19.167}, "sites": [["K", "18e", 0.2865, 0, 0.25], ["Cu", "6b", 0, 0, 0], ["Te", "12c", 0, 0, 0.1278]]}}, "notes_on_the_results": {"notes": ["The relaxed crystal is itself among the listed phases, one from Alexandria.", "No moments survive from a start with parallel spins.", "The band gap is indirect, from the zone-boundary point k = (0, 0.5, 1) to Γ. The least direct gap lies at Γ. Here k is in the reciprocal axes of the conventional cell."], "on_the_method": {"known_error": "On compounds with a large volume per atom in our tests, it missed measured formation enthalpies by 0.06 eV per atom and volumes by 1.7% on average. Its competing phases and elements may have used any of our builds. Put on one zero, their energies agreed within 0.13 meV per atom in nine of ten, but about one magnetic run in fifty ended in another state."}}, "run_times": {"relaxation_and_ground_state": ["The learned potential PET-MAD, first guess at the structure, which DFT may not use (12 atoms): 11 s on 4 vCPUs (AMD EPYC).", "r²SCAN+rVV10 single point, 2 runs (12 atoms, 3×3×3 k-mesh): 12 s and 13 s (spin-polarised) on 4 vCPUs (Intel Xeon).", "r²SCAN+rVV10 relaxation (12 atoms, 3×3×3 k-mesh, 6 steps): 20 s on 4 vCPUs (Intel Xeon).", "r²SCAN+rVV10 relaxation (12 atoms, 80 k-points, 2 steps): 4 s on 16 vCPUs (AMD EPYC).", "r²SCAN+rVV10 single point with band energies (12 atoms, 3×3×3 k-mesh, bands at 35 k-points): 5 s on 16 vCPUs (AMD EPYC).", "r²SCAN+rVV10 single point with band energies (12 atoms, 3×3×3 k-mesh, bands at 19 k-points): 23 s on 4 vCPUs (Intel Xeon).", "r²SCAN+rVV10+SOC single point with band energies, 2 runs (12 atoms, 3×3×3 k-mesh): 11 s (with a search for the band edges over many further k-points) and 19 s (bands at 9 k-points) on 16 vCPUs (Intel Xeon).", "Together these used 16 vCPU-minutes."]}}